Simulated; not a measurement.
{"formula": "ScRu2Bi", "space_group": "Fm-3m", "property": "plasma frequency and Fermi velocity", "method": {"name": "r²SCAN", "program": "The DFT code and BoltzTraP2 26.3.1", "known_error": "In our tests on 28 metals, its plasma frequencies missed the measured ones by 13% in the median and were mostly too high, most of all in the magnets Fe and FeSn, at 1.7 and 2.6 times the measured."}, "notes": ["BoltzTraP2 interpolated the bands from 624 irreducible k-points. The sums over the Fermi surface are at 300 K, without spin–orbit coupling. The plasma frequency is Drude's, unscreened. All electrons are taken to have one mean free path λ, which isn't calculated. Correlations that make electrons heavier are left out."], "caution": "Some of these results are doubtful; see the notes after them.", "values": {"plasma_frequency_eV": 0.77, "rms_fermi_velocity_1e5_m_per_s": 3.2, "resistivity_times_mean_free_path_1e-16_ohm_m2": 361}, "structure": {"cell": {"a": 6.465}, "sites": [["Sc", "4a", 0, 0, 0], ["Ru", "8c", 0.25, 0.25, 0.25], ["Bi", "4b", 0.5, 0.5, 0.5]], "relaxed_in": "r²SCAN", "starting_structure": "a calculated one from the Alexandria database"}, "ground_state": {"method": "r²SCAN", "program": "dft", "energy_above_hull_meV_per_atom": 103, "magnetic_order": "none"}, "notes_on_the_results": {"notes": ["On their own k-mesh, these sums have 0.038 states per eV and atom at the Fermi level.", "In this method it has few carriers, whose number rests on a slight overlap of the bands, so these figures are only rough.", "The remaining notes are on the crystal's structure and ground state.", "The ground state's bands, in r²SCAN, touch or overlap only slightly, and that functional can close a real gap."]}, "run_times": {"this_property": ["r²SCAN single point with band energies, 7 runs (4 atoms, 9×9×9 k-mesh): from 6 s (bands at 47 k-points) to 23 s (bands at 320 k-points) on 4 vCPUs (Intel Xeon), summing to 85 s.", "BoltzTraP2, band interpolation and Boltzmann transport, 4 runs (4 atoms, 6 bands): from 6 s (256 irreducible k-points) to 13 s (624 irreducible k-points) on 4 vCPUs (AMD EPYC), summing to 35 s.", "Together these used 8.0 vCPU-minutes."]}}